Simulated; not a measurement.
{"property": "capture of carriers at a defect's level", "host": "β-Si₃N₄", "formula": "Si3N4", "space_group": "P6_3/m", "defect": "Mg on a site of Si next to an interstitial O", "symbol": "Mg_Si–O_i", "level": "(0/-1)", "method": "Every value is calculated by DFT, and not measured, in our plane-wave PAW DFT code. Each is under its method's name: the screened hybrid HSE06; DD-r²SCAN, which is r²SCAN with a share of 1/ε∞ = 0.248 of unscreened exact exchange; the middle-range hybrid HISS; or plain r²SCAN, whose gap is too narrow. The cell has 168 sites, on r²SCAN's lattice, with one mean-value k-point and smooth cutoffs centred on 510 eV (HSE06 and HISS) and 540 eV (DD-r²SCAN and r²SCAN). Each charge's start came from a search of many sites, shapes and spins in r²SCAN and HSE06, on an earlier build. HSE06 relaxed those starts. To find two states that a downhill path joins, one charge's structure is then given the other charge and relaxed. Each method relaxed both states at those spins, and followed each along the line through the minima, with closed shells kept unpolarised. Lower electronic states were searched for at both minima's structures, and not at the other points. The points take a looser SCF tolerance than the default, which moved a test's energy by under 0.2 meV. Where the carrier leaves its orbital on the defect, the difference of the two curves is extended as a straight line. Levels have Kumagai and Oba's correction (Phys. Rev. B 89, 195205), and count from that method's own band edges. The ions beyond the cell are added, as a second vibration that a point charge displaces, to the relaxation energies, Huang–Rhys factors, light, barriers and cross-sections. Cross-sections follow Alkauskas, Yan and Van de Walle (Phys. Rev. B 90, 075202), on each method's anharmonic curves. All take HSE06's electron–phonon coupling with the bands within 26 meV of the edge, uncorrected for the cell's charge, and a point charge's Sommerfeld factor at HSE06's harmonic mean mass. That analysis is by our own code. There is no spin–orbit coupling, dispersion term, vibrational entropy or narrowing of the gap by vibrations.", "lab_check": {"result": "This kind missed most of the marks that were set before it was compared with measurements. Only its levels passed. The figures are HSE06's, mostly for Si, Ge and GaN, and no gate oxide or silicon nitride was checked.", "levels": "Passed in HSE06 and DD-r²SCAN, and missed in the other two. 55 of 57 were found, and missed by 0.13 eV on average (10% of the gap), and by up to 0.67. DD-r²SCAN's missed by 0.13, HISS's by 0.18 and r²SCAN's by 0.28. Differences within a host missed by 0.14 eV, which is 90% of their mean size, though those over 0.2 eV had the right sign in 93% of pairs. The only three in oxides (Ga₂O₃ and ZnO) were all about 0.4 eV too shallow (34 to 71% of their depth). HSE06's gaps of GaN and AlN are 8% too narrow, and the other hybrids' 5 to 16% too wide. Oxides' gaps may be further off.", "relaxation_energies": "Missed. 20 were too large by 0.17 eV on average (53% of the measured mean), as an offset and not a factor, and the other hybrids' were larger still. In GaN about 0.07 eV of that comes from how the measured ones are defined. Changes within a host were good to 28%, and those over 0.1 eV had the right sign in 96% of pairs. Ten phonon energies were 37% too low, largely as they leave out the ions beyond the cell.", "light": "Missed. All 16 energies were too low, by 0.45 eV on average (17%; DD-r²SCAN's missed by 12% and HISS's by 11%) and by up to 1.3 in ZnO, though changes over 0.2 eV within a host all had the right sign. Ten widths in GaN were within 11% on average, but their order was unreliable.", "cross_sections": "Missed badly. 30 of 44 got a value. The 16 that release under three times their relaxation energy were off by a median factor of 10, and by up to 10⁵. The other 14 were off by a median factor of about 6,000, and by up to 10¹⁰ or more, nearly all too low, as were all 7 at attractive centres.", "barriers": "Missed. The cross-sections' own had a value for only 11, which missed by 0.02 eV on average, or as much as their size. Of the 16 classical barriers on the curves, 8 were under 0.1 eV, and the rest were 0.12 to 2.3 eV. So a high barrier or a small cross-section here doesn't show that the real capture is slow."}, "known_error": "A random sample, of 69 levels of 25 defects, was repeated in HSE06 in a cell about twice as large, at one k-point. In gaps over 2 eV the levels moved by 0.3% of the gap on average, the relaxation energies by 1.5% of their mean and the barriers by 5% of theirs. In narrower gaps those were 1.3%, 7% and 27%, the last mostly in a few cases. Cross-sections typically moved under twofold, but at worst by over 10⁵ (in Ge). By the later, fuller set of those repeats, about one in nine distances between the minima, and one in seven Huang–Rhys factors, moved by 10% or more. Searching 26 crossings in all coordinates changed their barriers by about 20% of their mean, and lowered 5 by over 0.1 eV. In a small cell, VASP's HSE06 repeated 172 sums of the two relaxation energies to 0.3% of their mean in the wider gaps, and to 0.5% in the narrower. In one more it ended in another electronic state, and was 55% higher. A barrier that rests on an extended curve is rough. Searching 61 defects again, with three times the random moves, found a lower state at 7 of their 183 stable charges (4%).", "definitions": "Q is the mass-weighted distance along the straight line from the higher charge's minimum (x = 0) to the lower's (x = 1). A charge's relaxation energy is its energy at the other's structure above its own minimum. Its phonon energy is from the cell's curvature along Q about that minimum, and its Huang–Rhys factor counts the phonons in its relaxation. A barrier on the curves is the least classical energy at which the two states meet, with the carrier at its band's edge. Tunnelling or a crossing off the line can make a real activation energy far lower, and a repulsive centre's field adds to it. Marcus's is (released − λ)²/4λ, for the mean relaxation energy λ, where the two are within twofold. A capture is inverted if it releases more than the final charge's relaxation energy. Light's energies are vertical ones, between the level and that band's edge. They're given where they lie in the gap and both charges keep the carrier on the defect, and don't show that it glows. A width is at half height, for a Gaussian. It takes one vibration along the line for all those in the cell, and so is narrower than they would give wherever soft and stiff ones both take part. A cross-section is for direct capture by many phonons alone, into one final structure, and is the coefficient over √(3kT/m), with the density-of-states mass. It leaves out capture through excited or hydrogen-like states, other vibrations, Auger capture and light, so a real one can be far larger. The carrier is taken to be in its band, though many oxides trap holes by themselves. A host's atom between the sites, with an empty site beside it, has sometimes just swung aside by about 1 Å, with its bonds whole. A small v is a vacancy.", "notes_with_values_in_HSE06_unless_they_name_another_method": ["Some of these results are doubtful; see the notes after them."], "band_gap_eV": {"HSE06": 5.77, "DD-r²SCAN": 6.95, "HISS": 6.62, "r²SCAN": 4.99}, "level_above_valence_band_eV": {"HSE06": 0.77, "DD-r²SCAN": 1.07, "HISS": 1.11, "r²SCAN": 0.07}, "distance_between_the_minima_u½Å": {"HSE06": 4.74, "DD-r²SCAN": 4.67, "HISS": 4.75, "r²SCAN": 4.61}, "longest_move_of_an_atom_Å": {"HSE06": 0.83, "DD-r²SCAN": 0.84, "HISS": 0.84, "r²SCAN": 0.83}, "part_of_each_relaxation_energy_from_ions_beyond_the_cell_eV": 0.21, "states": [{"charge": 0, "net_spin_μB": 0, "structure_in_HSE06": "One O lies between the sites, with 2 N at 1.49 to 1.52 Å and 1 Mg at 2.24 Å. One Mg lies 0.49 Å from a 4-fold site of Si, with 4 N at 1.86 to 2.16 Å and 1 O at 2.24 Å. Those two atoms are 2.24 Å apart.", "relaxation_energy_eV": {"HSE06": 1.32, "DD-r²SCAN": 1.48, "HISS": 1.85, "r²SCAN": 0.4}, "phonon_energy_meV": {"HSE06": 74, "DD-r²SCAN": 75, "HISS": 83, "r²SCAN": 62}, "Huang_Rhys_factor": {"HSE06": 17.0, "DD-r²SCAN": 19.0, "HISS": 21.0, "r²SCAN": 4.7}}, {"charge": -1, "net_spin_μB": 1, "structure_in_HSE06": "One O lies between the sites, with 1 N at 1.33 Å and 1 Mg at 2.25 Å. One Mg lies 0.31 Å from a 4-fold site of Si, with 4 N at 1.90 to 2.22 Å and 1 O at 2.25 Å. Those two atoms are 2.25 Å apart.", "relaxation_energy_eV": {"HSE06": 3.54, "DD-r²SCAN": 3.72, "HISS": 4.06, "r²SCAN": 3.08}, "phonon_energy_meV": {"HSE06": 32, "DD-r²SCAN": 34, "HISS": 36, "r²SCAN": 27}, "Huang_Rhys_factor": {"HSE06": 110.0, "DD-r²SCAN": 100.0, "HISS": 110.0, "r²SCAN": 110.0}}], "electron_capture": {"reaction": "Mg_Si–O_i(0) + e⁻ → Mg_Si–O_i(-1)", "centre": "neutral", "energy_released_eV": {"HSE06": 4.99, "DD-r²SCAN": 5.88, "HISS": 5.52, "r²SCAN": 4.92}, "barrier_on_the_curves_eV": {"HSE06": "not found, as the level stops moving", "DD-r²SCAN": "not found, as the level stops moving", "HISS": "not found, as the level stops moving", "r²SCAN": "not found, as the level stops moving"}, "emitted_light_eV": {"HSE06": 1.46, "DD-r²SCAN": 2.16, "HISS": 1.45, "r²SCAN": 1.84}, "no_cross_section": "The curves give none."}, "hole_capture": {"reaction": "Mg_Si–O_i(-1) + h⁺ → Mg_Si–O_i(0)", "centre": "attractive", "energy_released_eV": {"HSE06": 0.77, "DD-r²SCAN": 1.07, "HISS": 1.11, "r²SCAN": 0.07}, "barrier_rests_on_an_extended_curve_in": "r²SCAN", "barrier_on_the_curves_eV": {"r²SCAN": "0.2 to 0.3, by where the extension begins"}, "absorbed_light_that_frees_the_carrier_eV": {"HSE06": 4.31, "DD-r²SCAN": 4.79, "HISS": 5.17, "r²SCAN": 3.15}, "doubts_on_the_cross_section": "The coupling was taken at a minimum beyond the stretch over which the curves follow one orbital, so it may be another orbital's. An attractive centre often captures much faster through its hydrogen-like states. A value over 4.2e-14 cm² passes what s-wave scattering allows at 300 K, so it only shows that the capture is very fast.", "direct_multiphonon_cross_section_at_300_K_cm²": {"HSE06": 1.1e-15, "DD-r²SCAN": 7.4e-14, "HISS": 1.3e-17}, "its_range_among_the_hybrids_in_decades": 3.8, "in_HSE06": {"coupling_eV_per_u½Å": 0.058, "coupling_taken_at": "Mg_Si–O_i(0)", "Sommerfeld_factor_at_300_K": 21.0, "coefficient_at_300_K_cm³_per_s": 1.3e-08, "cross_section_cm²": {"150 K": 3.5e-18, "450 K": 8.8e-15}, "its_activation_energy_near_300_K_eV": 0.16}}, "agreement_between_methods": {"the_level_lies": {"in the gap's lower half": "HSE06, DD-r²SCAN, HISS and r²SCAN"}, "the_electron's_capture_is": {"inverted": "HSE06, DD-r²SCAN, HISS and r²SCAN"}, "the_hole's_capture_is": {"not inverted": "HSE06, DD-r²SCAN, HISS and r²SCAN"}, "range_of_λ_among_the_hybrids_as_percent_of_its_mean": 20}, "atoms_in_HSE06": {"orbital_that_takes_the_carrier": "By Löwdin's projections at x = 0.43 and one k-point, which can make like atoms differ, it has 37% on O1 (mostly p), 35% on N1 (mostly p) and 9% on N2 (mostly p), and 2% on the half of the atoms that is furthest from the defect.", "bonds_and_near_distances_that_change_most_Å_from_0_to_-1": ["N1–O1 1.494 → 2.750", "N5–Mg1 2.547 → 2.754", "N2–O1 1.522 → 1.332", "N1–Si1 1.827 → 1.656", "Si2–N1 1.804 → 1.643", "Si3–N2 1.862 → 1.788"], "columns": "atom | place at x = 0, in Å from the defect's middle | move to x = 1, in Å | moments at x = 0 and 1, in μB | Bader charges likewise", "nearest_atoms": ["O1 | -1.01 0.20 -0.44 | -0.41 -0.14 0.71 | 0.00 0.56 | -0.42 -0.49", "Mg1 | 1.01 -0.20 0.44 | -0.19 0.07 -0.16 | 0.00 0.02 | 1.70 1.70", "N1 | 0.21 0.61 -1.19 | 0.42 0.16 -0.21 | 0.00 0.01 | -1.44 -2.37", "N2 | -0.87 -1.21 0.12 | -0.23 -0.03 0.16 | 0.00 0.26 | -1.43 -1.24", "N3 | 2.24 -1.58 0.24 | -0.11 0.07 0.03 | 0.00 0.01 | -2.39 -2.38", "N4 | 0.54 0.78 1.98 | 0.10 -0.01 -0.02 | 0.00 0.01 | -2.38 -2.37", "N5 | 3.26 0.99 0.29 | 0.06 0.03 -0.01 | 0.00 0.00 | -2.41 -2.40", "Si1 | 0.28 2.43 -1.15 | 0.09 -0.04 -0.07 | 0.00 0.00 | 3.17 3.19", "Si2 | 0.50 -0.37 -2.67 | 0.08 0.10 0.00 | 0.00 0.00 | 3.17 3.19", "Si3 | -1.64 -1.74 1.74 | -0.07 -0.13 0.11 | 0.00 0.02 | 3.16 3.18"]}, "curves_in_HSE06": {"columns": "x | Q in u½Å | the cell's energy in eV above its own minimum, of Mg_Si–O_i(0) | of Mg_Si–O_i(-1). Brackets mark a point that the curve leaves out, as one charge's electrons are changing their state there or before it, and a dash one that wasn't obtained.", "points": ["-0.31 | -1.48 | 2.678 | –", "-0.25 | -1.19 | 1.455 | (4.971)", "-0.18 | -0.85 | 0.618 | (4.190)", "-0.14 | -0.68 | 0.357 | (3.952)", "0.00 | 0.00 | 0.000 | (3.329)", "0.14 | 0.68 | 0.173 | 2.262", "0.29 | 1.36 | 0.471 | 1.295", "0.43 | 2.03 | 0.721 | 0.698", "0.57 | 2.71 | 0.889 | 0.365", "0.71 | 3.39 | 0.991 | 0.177", "0.86 | 4.07 | 1.050 | 0.054", "1.00 | 4.74 | 1.109 | 0.000", "1.24 | 5.89 | (1.348) | 0.193", "1.42 | 6.76 | (1.733) | 0.600", "1.65 | 7.81 | (2.466) | 1.393", "1.89 | 8.96 | (3.561) | 2.583"]}, "host_crystal": {"primitive_cell_Å": ["0.0000 0.0000 -2.9061", "3.8027 -6.5865 0.0000", "-7.6055 0.0000 0.0000"], "supercell_matrix": [[0, 2, 1], [0, 1, -1], [-4, -1, 0]], "nearest_image_Å": 13.2, "means_over_directions_in_r²SCAN": {"optical_permittivity": 4.02, "static_permittivity": 7.75, "mean_longitudinal_optical_phonon_meV": 130}, "masses_of_one_band_and_valley_in_HSE06": {"electron": {"density_of_states": 0.71, "harmonic_mean": 0.47}, "hole": {"density_of_states": 1.0, "harmonic_mean": 0.96}}}, "notes_on_the_results": {"notes_with_values_in_HSE06_unless_they_name_another_method": ["This Mg_Si–O_i(0) lies 0.09 eV above the lowest that was found at that charge, and so is metastable. The level between the two charges' lowest states is at 0.86 eV from the valence band's edge.", "The search for starts, in HSE06 or r²SCAN, met a state well under its own lowest Mg_Si–O_i(0), at this charge or another, in which the host had rearranged further or another defect had formed. That state wasn't taken as a start.", "At the other charge's structure Mg_Si–O_i(0) has a lower electronic state than the one whose values are given: by 0.68 eV in HSE06 (net spin 2 μB), 0.97 eV in DD-r²SCAN (net spin 2 μB), 1.12 eV in HISS (net spin 0 μB) and 0.32 eV in r²SCAN (net spin 2 μB).", "In HSE06, DD-r²SCAN, HISS and r²SCAN the level stops moving along the line before it reaches the conduction band. An excited state, which an extended curve may follow, or other motions could still take it there, so this doesn't show that electrons are captured slowly.", "In HSE06, DD-r²SCAN, HISS and r²SCAN the carrier changes its orbital on the defect between the minima. The curves keep to one orbital, so barriers beyond that change are less sure.", "In HSE06, DD-r²SCAN, HISS and r²SCAN an atom moves by over 0.6 Å, so one straight vibration describes the change only roughly.", "In r²SCAN the relaxation energy of Mg_Si–O_i(0) is from a calculated point that the curves leave out, where the carrier has partly spread. The extended curve passes above it, at 0.75 eV, since the spreading lowers that point and the extension can overshoot."]}, "run_times": ["HSE06 relaxation and search for lower electronic states in our DFT code, 4 runs (169 atoms): 20 to 35 s each on one H100.", "HSE06 in our DFT code: both charges' relaxations, the points of both curves, and the searches for lower electronic states (169 atoms): 201 s on one H100.", "HSE06 relaxation of the perfect supercell, and band edges in the primitive cell, in our DFT code (168 atoms): 12 s on one H200.", "HSE06 electron–phonon couplings with the band edges in our DFT code (169 atoms): 60 s on one H100.", "DD-r²SCAN in our DFT code: both charges' relaxations, the points of both curves, and the searches for lower electronic states (169 atoms): 252 s on one H100.", "DD-r²SCAN relaxation of the perfect supercell, and band edges in the primitive cell, in our DFT code (168 atoms): 16 s on one H200.", "HISS in our DFT code: both charges' relaxations, the points of both curves, and the searches for lower electronic states (169 atoms): 280 s on one H100.", "HISS relaxation of the perfect supercell, and band edges in the primitive cell, in our DFT code (168 atoms): 27 s on one H200.", "r²SCAN in our DFT code: both charges' relaxations, the points of both curves, and the searches for lower electronic states (169 atoms): 1,058 s on 32 vCPUs (Intel Xeon Platinum 8488C).", "r²SCAN relaxation of the perfect supercell, and band edges in the primitive cell, in our DFT code (168 atoms): 9 s on 32 vCPUs (AMD EPYC)."]}